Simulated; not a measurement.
{"formula": "Ag5Al2", "space_group": "P-1", "property": "relaxed structure and formation energy", "method": {"name": "r²SCAN", "program": "dft", "known_error": "On alloys and other crystals with few anions or none in our tests, it missed measured formation enthalpies by 0.05 eV per atom and volumes by 1.5% on average. Its competing phases and elements may have used any of our builds. Put on one zero, their energies agreed within 0.13 meV per atom in nine of ten, but about one magnetic run in fifty ended in another state."}, "notes": ["A learned potential took the relaxation's first steps, and DFT finished it. No distortion of lower symmetry was looked for, except any that an order of spins or orbitals brings, so the crystal may be unstable against one.", "The hull is built from a list of measured and predicted phases of these elements, in the same method. Most of those were relaxed by a learned potential and then loosely by DFT, which in a few left the potential's cell as it was.", "In our tests the cohesive energies of 22 transition metals missed by 0.4 eV per atom on average, and a compound carries its elements' errors in proportion.", "The states at the Fermi level are averaged over about 0.1 eV.", "A label such as Ag1 counts that element's sites, in the structure's order.", "The formation energy is relative to fcc Ag and fcc Al."], "structure": {"cell": {"a": 4.849, "b": 4.98, "c": 5.072, "alpha": 100.05, "beta": 96.87, "gamma": 102.38}, "sites": [["Ag", "1a", 0, 0, 0], ["Ag", "2i", 0.1534, 0.2882, 0.5584], ["Ag", "2i", 0.2925, 0.5937, 0.1425], ["Al", "2i", 0.4183, 0.8529, 0.7151]], "relaxed_in": "r²SCAN", "before_relaxation": {"source": "a calculated one from the Alexandria database", "space_group": "P-1", "cell": {"a": 4.821, "b": 5.126, "c": 5.146, "alpha": 99.13, "beta": 95.9, "gamma": 104.76}, "sites": [["Ag", "1a", 0, 0, 0], ["Ag", "2i", 0.1539, 0.2904, 0.5545], ["Ag", "2i", 0.2937, 0.601, 0.1384], ["Al", "2i", 0.4175, 0.85, 0.713]]}}, "values": {"formation_energy_eV_per_atom": -0.035, "energy_above_hull_meV_per_atom": 26, "cohesive_energy_eV_per_atom": 3.11, "band_gap_eV": 0.0, "states_at_fermi_level_per_eV_per_atom": 0.25, "unenhanced_sommerfeld_coefficient_mJ_per_K2_per_mol_of_atoms": 0.59, "density_g_per_cm3": 8.48, "volume_Å3_per_atom": 16.6, "magnetic_order": "none", "dimensions_of_bonding": 3, "is_polar": false, "nearest_neighbours_Å": {"Ag–Al": 2.74}, "neighbours": {"Ag1": "4 Al (2 at 2.78 and 2 at 2.89 Å) and 8 Ag at 2.85 to 2.95 Å [cuboctahedron]", "Ag2": "4 Al at 2.76 to 2.92 Å and 8 Ag at 2.81 to 3.01 Å [cuboctahedron]", "Ag3": "4 Al at 2.74 to 3.01 Å and 8 Ag at 2.81 to 3.01 Å [cuboctahedron]", "Al": "10 Ag at 2.74 to 3.01 Å and 2 Al at 2.93 Å [cuboctahedron]"}, "lowest_mixture_of_other_formulas": [{"formula": "Ag3Al", "space_group": "R3", "share_of_atoms": 0.857, "formation_energy_eV_per_atom": -0.064, "structure_is_from": "the Materials Project"}, {"formula": "AgAl", "space_group": "Pmmn", "share_of_atoms": 0.143, "formation_energy_eV_per_atom": -0.043, "structure_is_from": "Alexandria"}], "energy_above_that_mixture_meV_per_atom": 26}, "notes_on_the_results": {"notes": ["Another structure of this formula, one from Alexandria in space group C2/c, lies 6 meV per atom below the crystal. That structure has a formation energy of −0.041 eV per atom and 16.6 Å³ per atom, and is listed with 14 atoms in its primitive cell. On its own mesh of k-points, that structure's gap is zero in r²SCAN.", "No lower state came from starting with parallel spins."]}, "run_times": {"relaxation_and_ground_state": ["The learned potential PET-MAD, first guess at the structure, which DFT may not use (7 atoms): 12 s on 4 vCPUs (AMD EPYC).", "r²SCAN single point, 2 runs (7 atoms): 10 s (288 k-points, light settings) and 11 s (96 k-points, spin-polarised) on 4 vCPUs (AMD EPYC).", "r²SCAN single point, 3 runs (7 atoms): from 7 s (288 k-points, spin-polarised, light settings) to 11 s (800 k-points) on 16 vCPUs (AMD EPYC), summing to 27 s.", "r²SCAN relaxation, 2 runs (7 atoms): 16 s (392 k-points, 5 steps) and 29 s (800 k-points, 9 steps) on 16 vCPUs (AMD EPYC).", "r²SCAN single point with band energies (7 atoms, 384 k-points, bands at 1,017 k-points): 13 s on 16 vCPUs (AMD EPYC).", "Together these used 25 vCPU-minutes."]}}